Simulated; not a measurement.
{"formula": "NiIrPt", "space_group": "P4/nmm", "property": "orbital make-up of the electronic states", "method": {"name": "r²SCAN, with Löwdin's projections of the states", "program": "our DFT code", "known_error": "In our tests on 61 crystals, our DFT code and VASP agreed within 0.05 eV on a centre and 1 point on a share nine times in ten, but another choice of orbitals often changes a share by 10 to 60% of itself, and typically moves a centre by 0.1 eV, or by 0.3 for an early metal's d and 0.7 for a metal's p."}, "notes": ["Our DFT code projects the states on free atoms' orbitals, made orthogonal by Löwdin's method, and our own script averages over energy, so counts and shares are approximate.", "A shell's centre is the mean energy of the middle 80% of its filled states, over all its element's atoms, and its marks are the means around their 10% and 90% points. Its count includes its share of the bonds, so a formally empty shell has one too.", "Energies are from the Fermi level, and states are counted down to −12 eV. A shell may have gaps between its marks, so its centre is a mean and needn't be a level. Weight in a distant band can pull a mark far out, and the centre too.", "Densities of states are of both spins, and are converged to about 5%, except beside narrow peaks and in dips. Those at the Fermi level are averaged over about 0.1 eV, so beside a steep edge they take in its tail.", "The rest of the states lies in shells that aren't named, such as most elements' outer s, or in no orbital, as between the atoms. Most metals' empty p shells aren't projected on, so their neighbours' counts and shares take in part of that weight.", "These states are calculated without spin–orbit coupling, which would split Ir 5d and Pt 5d.", "The remaining notes are on the crystal's structure and ground state.", "r²SCAN can give a metal moments that are too large, or that the real one lacks, and can choose the wrong order."], "structure": {"origin_choice": 2, "cell": {"a": 2.712, "c": 10.971}, "sites": [["Ni", "2c", 0.25, 0.25, 0.2434], ["Ir", "2c", 0.25, 0.25, 0.9138], ["Pt", "2c", 0.25, 0.25, 0.595]], "relaxed_in": "r²SCAN", "starting_structure": "a calculated one from the Alexandria database"}, "values": {"filled_shells": {"Ni 3d": {"electrons_per_atom": 8.7, "centre_eV": -2.08, "lower_mark_eV": -4.4, "upper_mark_eV": -0.5}, "Ir 5d": {"electrons_per_atom": 7.9, "centre_eV": -3.71, "lower_mark_eV": -6.5, "upper_mark_eV": -0.7}, "Pt 5d": {"electrons_per_atom": 9.0, "centre_eV": -3.44, "lower_mark_eV": -6.0, "upper_mark_eV": -0.7}}, "states_at_the_fermi_level_per_eV_per_atom": 1.04, "mean_states_per_eV_per_atom_in_ranges_from_the_fermi_level": {"−1.5 to 0 eV": 1.52, "−0.3 to 0 eV": 1.38, "0 to 0.3 eV": 0.83, "0 to 1.5 eV": 0.73}, "shares_at_the_fermi_level_percent": {"Ni 3d": 34, "Ir 5d": 32, "Pt 5d": 28, "the rest": 7}, "states_at_the_fermi_level_per_eV_per_atom_of_its_element": {"Ni 3d": 1.05, "Ir 5d": 0.99, "Pt 5d": 0.87}}, "ground_state": {"method": "r²SCAN", "program": "our DFT code", "energy_above_hull_meV_per_atom": 59, "magnetic_order": "antiferromagnetic"}, "notes_on_the_results": {"notes": ["Within 1.5 eV of the Fermi level the density of states, per eV and atom and averaged over about 0.1 eV, is highest (1.67) at the lower end of that range. Within 1.5 eV of the Fermi level it is lowest (0.31) at the upper end of that range."]}, "run_times": {"this_property": ["Our DFT code, r²SCAN single point with density of states (6 atoms, 676 k-points, 3,456-point k-mesh for the density of states, spin-polarised): 61 s on 16 vCPUs (Intel Xeon)."]}}